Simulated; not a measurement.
{"formula": "Cs2U2O7", "space_group": "C2/m", "property": "elastic stiffness", "method": {"name": "r²SCAN, from the stresses under strains of about 1% with the atoms relaxed, at 0 K", "program": "dft", "known_error": "In our tests of r²SCAN on semiconductors and insulators without moments, the bulk modulus was typically 6% from the measured one (167 crystals), and the shear modulus 4%, mostly too high (57)."}, "notes": ["The constants are the independent ones, in Voigt's notation, with x along a and y in the plane of a and b.", "The first three moduli are a polycrystal's, as Hill's means of Reuss's and Voigt's bounds, and they give the sound speeds and the Debye temperature. The hydrostatic bulk modulus is a single crystal's, in the limit of zero pressure. The minimum conductivity is Cahill's estimate of what vibrations alone would carry in the same solid fully disordered, at high temperature, and isn't the crystal's.", "An elastically stable crystal can still have unstable vibrations.", "The values leave out spin–orbit coupling.", "The remaining notes are on the crystal's structure and ground state.", "Where empty 5f levels set the gap, that in r²SCAN can be far narrower than a hybrid functional's, and we haven't tested it against measurement.", "With spin–orbit coupling a gap in r²SCAN is usually too narrow, so it needn't be nearer the real one than the gap without."], "caution": "Some of these results are doubtful; see the notes after them.", "structure": {"cell": {"a": 14.574, "b": 4.338, "c": 7.552, "beta": 113.6}, "sites": [["Cs", "4i", 0.3977, 0, 0.5846], ["U", "4i", 0.1473, 0, 0.9917], ["O", "2a", 0, 0, 0], ["O", "4i", 0.089, 0, 0.7241], ["O", "4i", 0.1997, 0, 0.2591], ["O", "4i", 0.3094, 0, 0.0044]], "relaxed_in": "r²SCAN", "starting_structure": "a calculated one from the Materials Project"}, "values": {"bulk_modulus_GPa": 54.0, "shear_modulus_GPa": 21.4, "young_modulus_GPa": 56.6, "poisson_ratio": 0.33, "elastically_stable": true, "elastic_constants_GPa": {"C11": 165, "C12": 73.9, "C13": 24.5, "C22": 125, "C23": 23.9, "C33": 49.3, "C44": 12.2, "C55": 18.4, "C66": 17.8, "C15": 1.8, "C25": -3.4, "C35": 2.9, "C46": -2.4}, "density_g_per_cm3": 6.48, "hydrostatic_bulk_modulus_GPa": 43.2, "bulk_modulus_bounds_GPa": [43.2, 64.8], "shear_modulus_bounds_GPa": [18.6, 24.1], "universal_anisotropy_index": 2.0, "bulk_over_shear_modulus": 2.53, "young_moduli_along_x_y_z_GPa": [118, 86.4, 43.3], "linear_compressibilities_along_x_y_z_per_TPa": [1.92, 3.41, 17.8], "longitudinal_sound_speed_km_per_s": 3.57, "transverse_sound_speed_km_per_s": 1.82, "mean_sound_speed_km_per_s": 2.03, "debye_temperature_K": 224, "minimum_lattice_thermal_conductivity_W_per_m_K": 0.55}, "ground_state": {"method": "r²SCAN", "program": "dft", "energy_above_hull_meV_per_atom": 7, "magnetic_order": "none"}, "notes_on_the_results": {"notes": ["The crystal is so anisotropic that its polycrystal's bulk modulus, and what follows from that, is only a rough guide.", "The remaining notes are on the crystal's structure and ground state.", "The crystal lies 7 meV per atom above another structure of this formula, one built by analogy with a form of Ba₂U₂O₇, in space group Imma."]}, "run_times": {"this_property": ["r²SCAN relaxation in a fixed cell for the elastic constants, 9 runs (11 atoms, 96 k-points): from 22 s (3 steps) to 56 s (7 steps) on 16 vCPUs (AMD EPYC), summing to 6.1 min."]}}